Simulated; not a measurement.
{"formula": "NbFeGe", "space_group": "Amm2", "property": "surface energy and work function", "of": {"face": "(0 1 0)", "terminations": ["NbFeGe, with Fe at 1.46 Å beneath it as cut", "Fe, with Ge at 0.41 Å beneath it as cut"]}, "method": {"name": "r²SCAN on a slab", "program": "dft", "known_error": "In our r²SCAN tests on four faces of Fe and Ni, work functions were 0.25 to 1.0 eV too low, and Fe's mean surface energy matched measurement; other magnets' are untested."}, "notes": ["The slab was started in the crystal's magnetic order, and no other was tried at the face.", "The surface stress is rough: in our test on one face of a metal, it went from 0.8 to 1.9 N/m with the mesh and the thickness.", "The moments are sizes, for each element's outermost atoms, however deep those lie. Each is within a sphere whose radius is about 0.4 of its atom's shortest bond, so a change in that bond at the face changes the value by that alone.", "The cut breaks 17.1 Nb–Fe (2.93 to 2.97 Å), 12.9 Fe–Ge (2.43 to 2.50 Å), 12.9 Nb–Ge (2.64 to 2.68 Å), 8.6 Fe–Fe (2.85 to 2.92 Å) and 8.6 Nb–Nb (3.42 to 3.43 Å) bonds per nm², for the two new faces together.", "The slab's two sides differ, so its energy and stress are their means, and any pair of numbers is in the order of the terminations.", "The slab is bare and stoichiometric. A learned potential (PET-OMat) chose its cut and starting positions, from which r²SCAN relaxed it, with its middle held. A reconstruction may have been missed, and no other thickness was tried.", "The remaining notes are on the crystal's structure and ground state.", "r²SCAN puts the magnetic metals Cr, Fe and Co too low in energy beside many of their compounds, so one that has been made can seem unstable, most of all where that element is among its competing phases.", "r²SCAN can give a metal moments that are too large, or that the real one lacks, and can choose the wrong order."], "structure": {"cell": {"a": 3.553, "b": 11.305, "c": 6.566}, "sites": [["Nb", "2a", 0, 0, 0], ["Nb", "4d", 0, 0.204, 0.3844], ["Fe", "2b", 0.5, 0, 0.3408], ["Fe", "4e", 0.5, 0.129, 0.714], ["Ge", "2a", 0, 0, 0.5929], ["Ge", "4e", 0.5, 0.1654, 0.0888]], "relaxed_in": "r²SCAN", "starting_structure": "a calculated one from the Materials Project", "slab": {"atoms": 36, "thickness_A": 11.3, "surface_cell": {"a": 6.57, "b": 7.11, "gamma": 90.0}}}, "values": {"mean_surface_energy_J_per_m2": 2.24, "work_function_eV": [4.32, 4.3], "mean_tensile_surface_stress_averaged_over_directions_N_per_m": 2.9, "outer_atoms_move_out_from_slab_middle_A": [{"Ge": 0.22, "Nb": -0.14, "Fe": -0.08}, {"Fe": -0.07}], "moment_within_spheres_of_topmost_atoms_μB": [{"Fe": 2.67}, {"Fe": 3.03}], "their_moment_within_spheres_in_the_crystal_μB": [{"Fe": 2.41}, {"Fe": 2.47}]}, "ground_state": {"method": "r²SCAN", "program": "dft", "energy_above_hull_meV_per_atom": 19, "magnetic_order": "antiferromagnetic"}, "notes_on_the_results": {"notes": ["Another cut of this face gives 2.24 J/m², as the mean of its two sides.", "The remaining notes are on the crystal's structure and ground state.", "The crystal's structure is within 0.1 Å of space group P-62m.", "The crystal's relaxation began in space group Ima2 with 18 atoms in the primitive cell, and ended within 0.03 Å of the higher symmetry of space group Amm2.", "The crystal lies 19 meV per atom above another structure of this formula, one from our own calculations in space group P4/nmm."]}, "run_times": {"this_property": ["The learned potential PET-OMat, first guess at the structure, which DFT may not use (36 atoms): 11 s on 4 vCPUs (Intel Xeon).", "The learned potential PET-OMat, screening and relaxations of candidate slabs, 3 runs (at most 96 atoms): from 2.0 min (1 face) to 3.4 min (5 faces) on 16 vCPUs (AMD EPYC), summing to 8.1 min.", "r²SCAN relaxation in a fixed cell, 3 runs (spin-polarised, cell with vacuum): from 2.4 min (36 atoms, 36 k-points, 5 steps) to 6.7 min (72 atoms, 18 k-points, 7 steps) on 16 vCPUs (AMD EPYC), summing to 16 min.", "r²SCAN relaxation in a fixed cell, 4 runs (72 atoms, 18 k-points, spin-polarised, cell with vacuum): from 10 s (6 steps) to 31 s (12 steps) on one H100 GPU, summing to 80 s.", "r²SCAN single point, 7 runs (spin-polarised): from 10 s (72 atoms, 40 k-points, cell with vacuum) to 20 s (72 atoms, 45 k-points, cell with vacuum) on one H100 GPU, summing to 1.7 min.", "r²SCAN single point, 4 runs (spin-polarised): from 2.8 min (36 atoms, 72 k-points, cell with vacuum) to 4.7 min (72 atoms, 216 k-points) on 16 vCPUs (AMD EPYC), summing to 15 min.", "Together these used 10 vCPU-hours and 3.0 min of an H100.", "These runs were for 7 cuts of its faces together."]}}